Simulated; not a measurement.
{"material": "Cr(110) on Nb₂O₅(100) (B-type pentoxide structure)", "family": "metal films on oxides and halides", "design": {"metal": "Cr(110)", "substrate": "Nb2O5(100)"}, "interface": "Cr(110) on Nb₂O₅(100) (B-type pentoxide structure)", "metal_structure": "bcc", "model": "A clean film on a clean face, at 0 K. It is strained to a common cell with at least six of its atoms to a layer, and never to a smaller one or a multiple of that, even where the two lattices match, so it usually meets the face at many different sites. The work of adhesion is the work to part them, or twice the metal's surface energy if that is less. The contact angle follows from it by the Young–Dupré equation.", "method": "r²SCAN+rVV10 with PAW at 450 eV, in our DFT code. The learned potential PET-MAD searched for the face's reconstruction and the film's placing, and DFT relaxed the lowest that it found, with the ceramic's lower half held and the film's outer layers rigid. There is no dipole correction. Each material's crystal and surface energy, and an insulator's band edges, were calculated once beforehand, and aren't among this design's timed runs.", "check_against_measurements": {"summary": "The work of adhesion was compared with published wetting, mostly read at second hand (Harding 1970, Ogino 1973, Li 1992, Gladkikh 2015, and others). Nearly all is of liquid drops, whose works were divided by 0.78, the median ratio of the liquids' measured tensions to the calculated surface energies. On 46 pairs, changes were 0.73 J/m² off, against 0.84 for predicting none, but changes of substrate alone were no better than predicting none, and Fe, Co and Ni on silica came out about 1 J/m² too low. So the least change is supported only for a change of metal. A single contact angle, fitted to all pairs, does better, at 0.60. Pairs that reacted in the laboratory were left out, though some are allowed here, such as Ti on MgO. The angle was not scored, and the height and the barrier are unchecked. Three pairs that were found later, on Y₂O₃ and BaTiO₃, were missed by 0.4 to 0.6 J/m², and leave those figures nearly as they are. Only 16 of the listed crystals were compared, so the rest are unchecked, as are films of Sb, Bi and compounds.", "properties": {"work of adhesion": {"bar": "missed, with an error in a change of 0.73 J/m² where at most 0.45 was allowed, and 73% of signs right where 80% were needed", "least_change_taken_as_resolved": "0.8 J/m²"}}, "failed": {"a work of adhesion's change between two substrates": "an error in a change of 0.68 J/m², against a bar of 0.45 and 0.60 for predicting no change"}}, "warnings": ["A barrier below about 1 eV may be no barrier at all, since r²SCAN's Fermi level stops near its own conduction edge, which lies up to 0.8 eV below HSE06's.", "This method makes chromium far too magnetic, with 2.4 to 2.8 μB inside test films and a lattice constant of 2.945 Å in our DFT code, and 2.7 μB and 2.950 Å for the crystal in VASP, against a measured 0.62 μB and 2.884 Å (as quoted by Harris-Lee et al. 2021, arXiv:2103.02532). Held nonmagnetic, in cells of other strains, its surface energy was a quarter higher, and its work to part about 0.1 J/m² higher on three oxides and 1.0 higher on one nitride. So its values needn't be real chromium's.", "The pair was screened for reactions by a potential with no spin, which can miss this metal's.", "There is no Hubbard U, and no spin unless the metal is a magnet, so electrons that pass to the oxide's cations are poorly described."], "work_of_adhesion_J_per_m2": 2.15, "work_to_part_J_per_m2": 2.15, "work_to_part_before_sides_relax_J_per_m2": 4.07, "work_to_part_by_PET_MAD_J_per_m2": 2.25, "given_back_as_sides_relax_J_per_m2": {"film": 0.11, "ceramic": 1.8}, "contact_angle_degrees": 108, "metal_surface_energy_J_per_m2": 3.13, "ceramic_surface_energy_mean_of_both_faces_J_per_m2": 1.17, "first_layer_above_highest_ceramic_atom_angstrom": 1.31, "first_layer_to_nearest_ceramic_atom": {"Cr–O": {"least_angstrom": 1.92, "mean_angstrom": 2.04, "film_atoms": 18, "film_atoms_near_the_least": 18, "near_means_within_angstrom": 0.35}, "Cr–Nb": {"least_angstrom": 2.54, "mean_angstrom": 2.96, "film_atoms": 18, "film_atoms_near_the_least": 6, "near_means_within_angstrom": 0.35}}, "in_the_top_angstrom_of_a_cell_of_the_bare_face": "4 O and 2 Nb", "area_angstrom2": 108.0, "film_principal_strains": [0.0105, -0.0314], "angle_as_laid_between_film_shortest_in_plane_bond_and_face_shortest_repeat_degrees": 29.7, "k_mesh": [3, 3, 1], "electron_barrier_with_HSE06_edges_eV": 0.4, "ceramic_HSE06_gap_on_its_mesh_eV": 4.18, "barrier_range_over_the_middle_atoms_eV": 0.27, "barrier_definition": "The bulk's HSE06 conduction edge, lined up on the electrostatic potential at the slab's middle atoms, less the slab's r²SCAN+rVV10 Fermi level. The range is the span of those atoms' line-ups. That span is between single sites of a thin, relaxed slab, and isn't the mean's error. In 173 test designs the innermost atoms alone moved the mean by at most about 0.25 eV.", "bulk_HSE06_and_r2SCAN_edges_seconds_on_16_CPUs": 34, "crystals": ["Nb₂O₅ is indexed in C2/c, with a = 12.775 Å, b = 4.868 Å, c = 5.549 Å, β = 105.1°, as DFT relaxed it. It started from the Crystallography Open Database's entry 1528678, which PET-MAD relaxed first."], "structure_relaxed_by_PET_MAD": {"cell_angstrom": [[-9.736, 0.0, 0.0], [-4.868, -11.097, 0.0], [0.0, 0.0, 29.854]], "elements": ["O", "O", "O", "O", "O", "O", "O", "O", "Nb", "Nb", "Nb", "Nb", "Nb", "Nb", "Nb", "Nb", "O", "O", "O", "O", "O", "O", "O", "O", "O", "O", "O", "O", "O", "O", "O", "O", "O", "O", "O", "O", "O", "O", "O", "O", "Nb", "Nb", "Nb", "Nb", "Nb", "Nb", "Nb", "Nb", "O", "O", "O", "O", "O", "O", "O", "O", "O", "O", "O", "O", "O", "O", "O", "O", "Nb", "Nb", "Nb", "Nb", "Nb", "Nb", "Nb", "Nb", "O", "O", "O", "O", "O", "O", "O", "O", "O", "O", "O", "O", "O", "O", "O", "O", "O", "O", "O", "O", "O", "O", "O", "O", "Nb", "Nb", "Nb", "Nb", "Nb", "Nb", "Nb", "Nb", "O", "O", "O", "O", "O", "O", "O", "O", "Cr", "Cr", "Cr", "Cr", "Cr", "Cr", "Cr", "Cr", "Cr", "Cr", "Cr", "Cr", "Cr", "Cr", "Cr", "Cr", "Cr", "Cr", "Cr", "Cr", "Cr", "Cr", "Cr", "Cr", "Cr", "Cr", "Cr", "Cr", "Cr", "Cr", "Cr", "Cr", "Cr", "Cr", "Cr", "Cr", "Cr", "Cr", "Cr", "Cr", "Cr", "Cr", "Cr", "Cr", "Cr", "Cr", "Cr", "Cr", "Cr", "Cr", "Cr", "Cr", "Cr", "Cr", "Cr", "Cr", "Cr", "Cr", "Cr", "Cr", "Cr", "Cr", "Cr", "Cr", "Cr", "Cr", "Cr", "Cr", "Cr", "Cr", "Cr", "Cr"], "positions_angstrom": [[-5.029, -2.092, 5.5], [-9.897, -2.092, 5.5], [-5.029, -7.641, 5.5], [-9.897, -7.641, 5.5], [-9.573, -4.866, 5.501], [-4.705, -4.866, 5.501], [-9.573, -10.415, 5.501], [-4.705, -10.415, 5.501], [-8.656, -0.937, 6.29], [-3.788, -0.937, 6.29], [-8.656, -6.486, 6.29], [-3.788, -6.486, 6.29], [-5.95, -3.712, 6.291], [-10.818, -3.712, 6.291], [-5.95, -9.26, 6.291], [-10.818, -9.26, 6.291], [-7.414, -2.351, 6.31], [-2.546, -2.351, 6.31], [-7.414, -7.9, 6.31], [-12.282, -7.9, 6.31], [-7.188, -5.126, 6.31], [-2.32, -5.126, 6.31], [-7.188, -10.674, 6.31], [-12.056, -10.674, 6.31], [-5.371, -3.597, 8.089], [-10.239, -3.597, 8.089], [-5.371, -9.145, 8.089], [-10.239, -9.145, 8.089], [-9.233, -0.822, 8.088], [-4.365, -0.822, 8.088], [-9.233, -6.371, 8.088], [-4.365, -6.371, 8.088], [-7.579, -4.461, 9.42], [-2.711, -4.461, 9.42], [-7.579, -10.01, 9.42], [-12.448, -10.01, 9.42], [-7.025, -1.686, 9.42], [-2.157, -1.686, 9.42], [-7.025, -7.235, 9.42], [-11.893, -7.235, 9.42], [-6.05, -3.151, 9.815], [-10.918, -3.151, 9.815], [-6.05, -8.699, 9.815], [-10.918, -8.699, 9.815], [-8.554, -0.377, 9.814], [-3.686, -0.377, 9.814], [-8.554, -5.926, 9.814], [-3.686, -5.926, 9.814], [-5.218, -5.031, 10.628], [-10.087, -5.031, 10.628], [-5.218, -10.58, 10.628], [-10.087, -10.58, 10.628], [-9.386, -2.257, 10.628], [-4.518, -2.257, 10.628], [-9.386, -7.805, 10.628], [-4.518, -7.805, 10.628], [-6.944, -3.319, 11.736], [-2.076, -3.319, 11.736], [-6.965, -8.886, 11.735], [-11.833, -8.886, 11.735], [-7.641, -0.551, 11.721], [-2.773, -0.55, 11.721], [-7.633, -6.1, 11.757], [-2.765, -6.1, 11.757], [-6.11, -5.205, 12.554], [-10.978, -5.205, 12.553], [-6.094, -10.754, 12.494], [-10.962, -10.754, 12.494], [-8.487, -2.437, 12.477], [-3.619, -2.436, 12.477], [-8.467, -7.978, 12.565], [-3.599, -7.978, 12.564], [-5.133, -1.104, 13.004], [-10.001, -1.104, 13.004], [-5.099, -6.63, 13.024], [-9.968, -6.63, 13.023], [-9.44, -3.878, 12.956], [-4.572, -3.877, 12.956], [-9.5, -9.444, 12.964], [-4.632, -9.444, 12.963], [-7.79, -1.975, 14.257], [-2.921, -1.974, 14.257], [-7.739, -7.633, 14.261], [-12.606, -7.632, 14.261], [-6.749, -4.674, 14.288], [-11.617, -4.674, 14.289], [-6.928, -10.404, 14.264], [-11.797, -10.405, 14.265], [-9.63, 0.054, 16.192], [-4.762, 0.054, 16.192], [-9.192, -5.222, 16.246], [-4.324, -5.222, 16.245], [-5.073, -2.734, 16.246], [-9.941, -2.733, 16.246], [-5.067, -8.318, 15.476], [-9.937, -8.316, 15.474], [-8.528, -1.558, 15.917], [-3.66, -1.557, 15.916], [-8.522, -6.992, 15.993], [-3.654, -6.992, 15.992], [-6.172, -4.448, 16.126], [-11.039, -4.447, 16.126], [-6.133, -9.732, 15.822], [-11.0, -9.733, 15.823], [-7.446, -3.024, 16.821], [-2.579, -3.024, 16.82], [-7.528, -8.82, 17.011], [-12.395, -8.82, 17.011], [-7.186, -0.345, 17.003], [-2.318, -0.345, 17.003], [-6.678, -6.385, 16.378], [-11.546, -6.384, 16.378], [-16.938, -15.112, 18.481], [-15.213, -11.308, 18.193], [-13.588, -7.766, 18.423], [-14.205, -16.36, 18.324], [-12.51, -12.752, 18.394], [-10.896, -8.787, 18.482], [-19.581, -13.872, 18.382], [-17.934, -10.18, 18.331], [-21.218, -17.439, 18.292], [-19.073, -16.36, 18.324], [-17.378, -12.751, 18.394], [-15.764, -8.787, 18.483], [-16.35, -17.439, 18.292], [-14.713, -13.871, 18.382], [-13.066, -10.18, 18.331], [-12.07, -15.112, 18.481], [-10.345, -11.308, 18.193], [-8.719, -7.766, 18.423], [-17.719, -16.958, 20.305], [-16.028, -13.241, 20.261], [-14.44, -9.596, 20.298], [-14.977, -18.158, 20.329], [-13.426, -14.483, 20.317], [-11.758, -10.78, 20.245], [-20.393, -15.73, 20.328], [-18.776, -12.026, 20.277], [-17.113, -8.32, 20.33], [-18.294, -14.483, 20.317], [-16.627, -10.78, 20.245], [-19.845, -18.158, 20.329], [-15.525, -15.73, 20.328], [-13.908, -12.026, 20.278], [-12.245, -8.32, 20.33], [-11.16, -13.242, 20.261], [-9.571, -9.596, 20.298], [-12.851, -16.958, 20.305], [-16.882, -15.108, 22.272], [-15.259, -11.409, 22.272], [-13.636, -7.71, 22.272], [-14.177, -16.341, 22.272], [-12.554, -12.642, 22.272], [-10.932, -8.943, 22.272], [-19.586, -13.875, 22.272], [-17.964, -10.176, 22.272], [-21.209, -17.574, 22.272], [-19.045, -16.341, 22.272], [-17.423, -12.642, 22.272], [-15.8, -8.943, 22.272], [-16.341, -17.574, 22.272], [-14.718, -13.875, 22.272], [-13.095, -10.176, 22.272], [-12.014, -15.108, 22.272], [-10.391, -11.409, 22.272], [-8.768, -7.71, 22.272], [-17.693, -16.957, 24.354], [-16.07, -13.258, 24.354], [-14.448, -9.559, 24.354], [-14.988, -18.19, 24.354], [-13.366, -14.491, 24.354], [-11.743, -10.792, 24.354], [-20.398, -15.724, 24.354], [-18.775, -12.025, 24.354], [-17.152, -8.326, 24.354], [-18.234, -14.491, 24.354], [-16.611, -10.792, 24.354], [-19.857, -18.19, 24.354], [-15.53, -15.724, 24.354], [-13.907, -12.025, 24.354], [-12.284, -8.326, 24.354], [-11.202, -13.258, 24.354], [-9.58, -9.559, 24.354], [-12.825, -16.957, 24.354]]}, "structure_relaxed_by_DFT": {"cell_angstrom": [[-9.736, 0.0, 0.0], [-4.868, -11.097, 0.0], [0.0, 0.0, 29.854]], "elements": ["O", "O", "O", "O", "O", "O", "O", "O", "Nb", "Nb", "Nb", "Nb", "Nb", "Nb", "Nb", "Nb", "O", "O", "O", "O", "O", "O", "O", "O", "O", "O", "O", "O", "O", "O", "O", "O", "O", "O", "O", "O", "O", "O", "O", "O", "Nb", "Nb", "Nb", "Nb", "Nb", "Nb", "Nb", "Nb", "O", "O", "O", "O", "O", "O", "O", "O", "O", "O", "O", "O", "O", "O", "O", "O", "Nb", "Nb", "Nb", "Nb", "Nb", "Nb", "Nb", "Nb", "O", "O", "O", "O", "O", "O", "O", "O", "O", "O", "O", "O", "O", "O", "O", "O", "O", "O", "O", "O", "O", "O", "O", "O", "Nb", "Nb", "Nb", "Nb", "Nb", "Nb", "Nb", "Nb", "O", "O", "O", "O", "O", "O", "O", "O", "Cr", "Cr", "Cr", "Cr", "Cr", "Cr", "Cr", "Cr", "Cr", "Cr", "Cr", "Cr", "Cr", "Cr", "Cr", "Cr", "Cr", "Cr", "Cr", "Cr", "Cr", "Cr", "Cr", "Cr", "Cr", "Cr", "Cr", "Cr", "Cr", "Cr", "Cr", "Cr", "Cr", "Cr", "Cr", "Cr", "Cr", "Cr", "Cr", "Cr", "Cr", "Cr", "Cr", "Cr", "Cr", "Cr", "Cr", "Cr", "Cr", "Cr", "Cr", "Cr", "Cr", "Cr", "Cr", "Cr", "Cr", "Cr", "Cr", "Cr", "Cr", "Cr", "Cr", "Cr", "Cr", "Cr", "Cr", "Cr", "Cr", "Cr", "Cr", "Cr"], "positions_angstrom": [[-5.029, -2.092, 5.5], [-9.897, -2.092, 5.5], [-5.029, -7.641, 5.5], [-9.897, -7.641, 5.5], [-9.573, -4.866, 5.501], [-4.705, -4.866, 5.501], [-9.573, -10.415, 5.501], [-4.705, -10.415, 5.501], [-8.656, -0.937, 6.29], [-3.788, -0.937, 6.29], [-8.656, -6.486, 6.29], [-3.788, -6.486, 6.29], [-5.95, -3.712, 6.291], [-10.818, -3.712, 6.291], [-5.95, -9.26, 6.291], [-10.818, -9.26, 6.291], [-7.414, -2.351, 6.31], [-2.546, -2.351, 6.31], [-7.414, -7.9, 6.31], [-12.282, -7.9, 6.31], [-7.188, -5.126, 6.31], [-2.32, -5.126, 6.31], [-7.188, -10.674, 6.31], [-12.056, -10.674, 6.31], [-5.371, -3.597, 8.089], [-10.239, -3.597, 8.089], [-5.371, -9.145, 8.089], [-10.239, -9.145, 8.089], [-9.233, -0.822, 8.088], [-4.365, -0.822, 8.088], [-9.233, -6.371, 8.088], [-4.365, -6.371, 8.088], [-7.579, -4.461, 9.42], [-2.711, -4.461, 9.42], [-7.579, -10.01, 9.42], [-12.448, -10.01, 9.42], [-7.025, -1.686, 9.42], [-2.157, -1.686, 9.42], [-7.025, -7.235, 9.42], [-11.893, -7.235, 9.42], [-6.05, -3.151, 9.815], [-10.918, -3.151, 9.815], [-6.05, -8.699, 9.815], [-10.918, -8.699, 9.815], [-8.554, -0.377, 9.814], [-3.686, -0.377, 9.814], [-8.554, -5.926, 9.814], [-3.686, -5.926, 9.814], [-5.218, -5.031, 10.628], [-10.087, -5.031, 10.628], [-5.218, -10.58, 10.628], [-10.087, -10.58, 10.628], [-9.386, -2.257, 10.628], [-4.518, -2.257, 10.628], [-9.386, -7.805, 10.628], [-4.518, -7.805, 10.628], [-6.938, -3.325, 11.685], [-2.069, -3.325, 11.685], [-7.023, -8.884, 11.706], [-11.891, -8.884, 11.706], [-7.624, -0.569, 11.678], [-2.756, -0.569, 11.678], [-7.616, -6.13, 11.736], [-2.748, -6.13, 11.736], [-6.102, -5.168, 12.519], [-10.97, -5.168, 12.519], [-6.13, -10.748, 12.518], [-10.998, -10.748, 12.518], [-8.446, -2.415, 12.506], [-3.578, -2.416, 12.506], [-8.478, -7.952, 12.588], [-3.609, -7.952, 12.589], [-5.059, -1.04, 13.044], [-9.928, -1.04, 13.044], [-5.0, -6.541, 13.063], [-9.868, -6.54, 13.063], [-9.474, -3.834, 12.946], [-4.606, -3.834, 12.946], [-9.643, -9.329, 12.994], [-4.775, -9.328, 12.994], [-7.718, -1.938, 14.195], [-2.85, -1.938, 14.196], [-7.618, -7.762, 14.317], [-12.486, -7.762, 14.317], [-6.869, -4.55, 14.117], [-11.737, -4.55, 14.117], [-7.134, -10.418, 14.144], [-12.003, -10.418, 14.143], [-9.776, 0.556, 15.604], [-4.908, 0.556, 15.605], [-9.32, -4.725, 16.049], [-4.452, -4.725, 16.049], [-5.036, -2.213, 16.025], [-9.904, -2.213, 16.025], [-5.131, -7.86, 15.464], [-9.999, -7.86, 15.463], [-8.591, -0.873, 15.593], [-3.724, -0.873, 15.593], [-8.564, -6.516, 15.868], [-3.696, -6.516, 15.868], [-6.229, -3.824, 15.825], [-11.097, -3.824, 15.825], [-6.4, -9.162, 15.5], [-11.268, -9.163, 15.5], [-7.403, -2.457, 16.726], [-2.535, -2.457, 16.726], [-7.59, -8.27, 16.893], [-12.458, -8.27, 16.893], [-7.308, 0.228, 16.764], [-2.44, 0.228, 16.764], [-6.777, -5.808, 16.21], [-11.645, -5.809, 16.21], [-16.956, -14.568, 18.358], [-15.306, -10.725, 18.115], [-13.608, -7.166, 18.322], [-14.194, -15.808, 18.118], [-12.508, -12.151, 18.216], [-10.932, -8.235, 18.284], [-19.566, -13.259, 18.128], [-17.944, -9.644, 18.197], [-21.268, -16.878, 18.123], [-19.062, -15.808, 18.118], [-17.376, -12.151, 18.216], [-15.8, -8.235, 18.284], [-16.4, -16.878, 18.123], [-14.698, -13.259, 18.128], [-13.076, -9.644, 18.197], [-12.088, -14.568, 18.358], [-10.438, -10.725, 18.115], [-8.74, -7.166, 18.322], [-17.709, -16.382, 20.339], [-16.066, -12.672, 20.299], [-14.452, -8.992, 20.317], [-14.995, -17.586, 20.321], [-13.394, -13.91, 20.321], [-11.758, -10.226, 20.296], [-20.404, -15.151, 20.312], [-18.785, -11.45, 20.273], [-17.152, -7.74, 20.349], [-18.262, -13.91, 20.321], [-16.626, -10.226, 20.296], [-19.863, -17.586, 20.321], [-15.536, -15.151, 20.312], [-13.917, -11.45, 20.273], [-12.284, -7.74, 20.349], [-11.198, -12.672, 20.299], [-9.584, -8.992, 20.317], [-12.841, -16.382, 20.339], [-16.89, -14.528, 22.419], [-15.268, -10.829, 22.419], [-13.645, -7.13, 22.419], [-14.186, -15.761, 22.419], [-12.563, -12.062, 22.419], [-10.94, -8.363, 22.419], [-19.595, -13.295, 22.419], [-17.972, -9.596, 22.419], [-21.218, -16.994, 22.419], [-19.054, -15.761, 22.419], [-17.431, -12.062, 22.419], [-15.809, -8.363, 22.419], [-16.349, -16.994, 22.419], [-14.727, -13.295, 22.419], [-13.104, -9.596, 22.419], [-12.022, -14.528, 22.419], [-10.4, -10.829, 22.419], [-8.777, -7.13, 22.419], [-17.702, -16.378, 24.501], [-16.079, -12.679, 24.501], [-14.456, -8.98, 24.501], [-14.997, -17.611, 24.501], [-13.374, -13.912, 24.501], [-11.752, -10.213, 24.501], [-20.406, -15.145, 24.501], [-18.784, -11.446, 24.501], [-17.161, -7.747, 24.501], [-18.243, -13.912, 24.501], [-16.62, -10.213, 24.501], [-19.865, -17.611, 24.501], [-15.538, -15.145, 24.501], [-13.915, -11.446, 24.501], [-12.293, -7.747, 24.501], [-11.211, -12.679, 24.501], [-9.588, -8.98, 24.501], [-12.834, -16.378, 24.501]]}, "run_times": ["search of a film's placings with PET-MAD (184 atoms): 159 s on 16 vCPUs (Intel Xeon).", "r²SCAN+rVV10 relaxation of a slab in our DFT code (184 atoms): 3,110 s on 60 vCPUs (AMD EPYC).", "r²SCAN+rVV10 relaxation of a slab in our DFT code, 5 runs (72 to 112 atoms): 69 to 1,266 s each on 16 vCPUs (AMD EPYC, Intel Xeon).", "r²SCAN+rVV10 levels of a slab in our DFT code (184 atoms): 240 s on 60 vCPUs (AMD EPYC)."]}